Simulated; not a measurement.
{"step": "SiH3CH3* → SiH2CH3* + H*", "covered_by": "PF3*, 2 in the cell, or 1.8 a nm²", "face": "CoSi₂(111)", "about": "Part of a network of reactions for the thermal atomic layer deposition of CoSi2 on itself. The slab was cut from the crystal at rev-vdW-DF2's lattice (a = 5.349 Å), and is 10.7 Å thick, with its lowest 50% of atoms held and Si outermost. In rev-vdW-DF2 it had the lowest surface energy of 18 endings of 9 low-index faces that aren't polar, each in its smallest cell, at chemical potentials midway between those of the film's equilibria with its two neighbouring solids. In rev-vdW-DF2's tests of this slab with Cl, CO and an adatom, a finer k-mesh than the energies' moved an energy of adsorption by up to 0.02 eV (1.6%), a wider cell (where the site was the same) by 0.01 eV (1.2%), and more held layers by 0.09 eV (7.5%), where the percentages are of those energies' mean size.", "method": "Plane-wave PAW DFT in our DFT code. rev-vdW-DF2 made the structures and vibrations, from starts that learned potentials proposed, and r²SCAN+rVV10, optB88-vdW and RPBE are single points on those structures. optB88-vdW is close kin to rev-vdW-DF2, so their agreement shows little. RPBE has no dispersion, so it binds large fragments too weakly, to the slab and to each other. A star marks what is adsorbed. Energies are electronic, with no zero-point energy unless they say so. PET-MAD ran with D3 dispersion. The slab is Co36Si72, with its lowest 54 atoms held, in a cell of 1.12 nm² by 30 Å, with a dipole correction. Its k-mesh is 2×2 shifted for structures and 3×3 shifted for energies, which are extrapolated from a Gaussian smearing of 0.2 eV. Each energy had a search for lower electronic states. rev-vdW-DF2's also tested for a magnet, and the other methods have spin only where it found one. In a bond or a structure the slab's atoms are marked (s) and the layer's (l), and z is from the slab's highest atom under the layer alone. Atoms count as bonded within 1.22 times the sum of their covalent radii plus 0.1 Å, and hollows of different stacking aren't told apart. Wavenumbers are with the slab held still, so by the reduced mass the stretch of a bond to one of its atoms is too low, by up to about half where that atom is much the lighter. The layer is held still too, so the stretch of a heavy atom's bond to one of its light atoms can be several times too low. The layer's copies are spectators, and whatever the equation names is added to them. Every structure has that same count, which stay whole on the slab but are arranged anew, and its energy is taken against the layer alone, as its own search arranged it, which needn't be the lowest way. What is added can squeeze the spectators into the rest of a small cell, which can cost more than on a wide face at this coverage. Only a metal atom that is added, bare or in a complex, may bond to spectators, and not if one of its ligands is their like. Any other bond to one counts as another species, and so as another step. Whether such a layer would form, or last at a process's temperature, isn't tested here. Each reactant and product is at its lowest found, in a cell of its own with the whole layer. But SiH3CH3* was sought by landing the free molecule, so a lower form may lie behind a barrier. A path may pass through such a form, and the values still count from the given one.", "the_layer_alone_in_rev-vdW-DF2": {"copies_by_their_bonds": {"P to 1 Co": 2}}, "search": "The learned potential PET-MAD began 18 scans and 40 guesses with the bonds half made, tried tops in 112 further arrangements of the spectators, and refined the lowest. DFT tried 3 of its lowest paths, and a lower one may exist. Moves between sites, of the spectators too, are taken to be faster than the step.", "known_errors": ["Against 15 barriers of small molecules on Ru, Rh, Ir and NiAl, derived from measurements (three are those of functionals that match molecular beams, one of them RPBE), the mean absolute error was 0.41 eV (46% of the mean size) in rev-vdW-DF2, 0.50 (55%) in r²SCAN+rVV10, 0.35 (39%) in optB88-vdW and 0.16 (18%) in RPBE. On average rev-vdW-DF2 put the 7 from the gas 0.56 eV (77%) too low, the 5 splittings on the surface 0.29 eV (31%) too low and the 3 recombinations 0.28 eV (22%) too high. In rev-vdW-DF2, 29 differences between them of over 0.2 eV (0.87 on average) were 58% off, and 86% had the right sign. So rev-vdW-DF2 missed our pass mark (0.2 eV and 25%, with differences under 50% off and 85% right in sign). RPBE met it. Trends between faces are barely tested. No measured case had a halogen, a precursor or a large ligand, or was on Mo or a silicide.", "That check is of clean faces. Among spectators only two values were checked, water's binding among O on Ru and CO's barrier to burning among O on Rh (with 0.44 of a layer, against the measured 0.5), and the mean absolute error was 0.18 eV (20% of the mean size) in rev-vdW-DF2, 0.33 (37%) in r²SCAN+rVV10, 0.18 (21%) in optB88-vdW and 0.27 (30%) in RPBE. These are too few for a pass.", "A lower arrangement may exist. A fragment that is no step's reactant has seldom had such a start.", "Of 161 random states and tops on covered faces, a search twice as long from another seed found one lower by over 0.1 eV for 29 (18%), by 1.12 eV at most, and only a higher one for 25. It found one for 1 of the 2 that had none.", "In 14 random cases with no spin in the narrower cells, VASP's r²SCAN+rVV10 gave the saddles' heights over their two ends within 0.008 eV of this program's on average (1.0% of their mean size), and 0.04 eV at worst."], "outcome": "The top is a saddle that was converged on DFT's forces, with a negative curvature along its mode. DFT relaxations from its two sides gave the structures before and after it. Those could stop at 0.05 eV/Å, so either may be a shelf and no true minimum.", "top_above_the_reactants_eV": {"covered": {"rev-vdW-DF2": 0.47, "r²SCAN+rVV10": 0.33, "optB88-vdW": 0.57, "RPBE": 0.69, "range": "0.36 eV, 70% of their mean size (0.24 eV without RPBE)"}, "clean": {"r²SCAN+rVV10": 0.24, "optB88-vdW": 0.5, "RPBE": 0.54}}, "top_above_the_free_molecule_eV": {"covered": {"rev-vdW-DF2": 0.14, "r²SCAN+rVV10": 0.01, "optB88-vdW": 0.15, "RPBE": 0.83, "range": "0.82 eV, 290% of their mean size (0.14 eV without RPBE)", "signs": "too near zero to tell"}, "clean": {"r²SCAN+rVV10": -0.04, "optB88-vdW": 0.16, "RPBE": 0.68}}, "top_above_the_products_eV": {"covered": {"rev-vdW-DF2": 1.26, "r²SCAN+rVV10": 1.58, "optB88-vdW": 1.12, "RPBE": 1.27, "range": "0.46 eV, 35% of their mean size (0.46 eV without RPBE)"}, "clean": {"r²SCAN+rVV10": 1.47, "optB88-vdW": 1.29, "RPBE": 1.26}}, "reaction_energy_eV": {"covered": {"rev-vdW-DF2": -0.79, "r²SCAN+rVV10": -1.24, "optB88-vdW": -0.55, "RPBE": -0.58, "range": "0.69 eV, 87% of their mean size (0.69 eV without RPBE)", "signs": "agree"}, "clean": {"rev-vdW-DF2": -0.95, "r²SCAN+rVV10": -1.23, "optB88-vdW": -0.78, "RPBE": -0.72}}, "rise_of_the_top_from_the_clean_face_eV": {"r²SCAN+rVV10": 0.05, "RPBE": 0.15, "signs": "too near zero to tell"}, "rates": {"about": "By transition-state theory, at kT/h over the highest in free energy of the top and the two sides, with no tunnelling, diffusion or count of equivalent paths. Where two fragments meet, a constant is per site, and is to be multiplied by both coverages. The adsorbate's atoms vibrate harmonically on a rigid slab, with imaginary modes and those under 50 cm⁻¹ raised to that, which understates the entropy of what is loosely bound. They leave out the layer's own vibrations and the entropy of its arrangements.", "°C": [200, 300, 400], "forward": {"rev-vdW-DF2_zero_point_change_to_the_top_eV": -0.06, "rev-vdW-DF2_prefactor_over_the_top_at_300_°C_per_s": "3.4e+11", "log10_rate_constant_per_s": {"rev-vdW-DF2": [7.1, 7.9, 8.5], "r²SCAN+rVV10": [8.6, 9.1, 9.5], "optB88-vdW": [6.0, 7.0, 7.7], "RPBE": [4.8, 6.0, 6.8], "range": [3.8, 3.1, 2.7], "range_without_RPBE": [2.6, 2.1, 1.8]}}, "backward": {"rev-vdW-DF2_zero_point_change_to_the_top_eV": -0.02, "rev-vdW-DF2_prefactor_over_the_top_at_300_°C_per_s": "2.8e+13", "log10_rate_constant_per_s": {"rev-vdW-DF2": [0.2, 2.6, 4.2], "r²SCAN+rVV10": [-3.2, -0.2, 1.9], "optB88-vdW": [1.7, 3.8, 5.3], "RPBE": [0.1, 2.5, 4.2], "range": [4.9, 4.0, 3.4], "range_without_RPBE": [4.9, 4.0, 3.4]}}, "from_the_gas": {"about": "Of an ideal gas that is trapped at every collision, and then either leaves or takes this step, on 15 sites a nm². It assumes a free way to where the path begins, which may be a ready hole in the layer, so the real chance may be orders of magnitude lower.", "collisions_per_site_and_s_at_10_Pa": [12000.0, 11000.0, 10000.0], "log10_chance_per_collision_if_the_way_in_is_free": {"rev-vdW-DF2": [-4.5, -4.2, -3.9], "r²SCAN+rVV10": [-3.2, -3.1, -3.0], "optB88-vdW": [-4.6, -4.3, -4.0], "RPBE": [-11.9, -10.2, -9.1], "range": [8.7, 7.1, 6.1], "range_without_RPBE": [1.4, 1.2, 1.0]}}}, "in_rev-vdW-DF2": {"apart": {"SiH3CH3*": "it lies clear of the slab", "SiH2CH3*": "Si to 1 Co and 1 Si; H to 1 Si", "H*": "H to 1 Co and 1 Si"}, "along_the_path": {"before": {"eV_against_the_top_on_the_structures_mesh": -0.46, "parting_Si5–H6_Å": 1.5, "bonded": "no bond to the slab"}, "top": {"eV_against_the_top_on_the_structures_mesh": 0.0, "parting_Si5–H6_Å": 1.73, "bonded": "Si to 1 Si; H to 1 Si"}, "after": {"eV_against_the_top_on_the_structures_mesh": -0.76, "parting_Si5–H6_Å": 2.68, "bonded": "Si to 1 Si; H to 1 Co and 1 Si"}}, "at_the_top": {"bonds_to_the_slab_Å": {"Si5–Si(s)": [2.69], "H6–Si(s)": [1.7]}, "own_bonds_Å": {"C1–H2": 1.1, "C1–H3": 1.1, "C1–H4": 1.1, "C1–Si5": 1.87, "Si5–H6": 1.73, "Si5–H7": 1.49, "Si5–H8": 1.49}, "bader_charge_e": -0.1, "bader_charges_e": {"C1": -0.74, "H2": 0.03, "H3": 0.03, "H4": 0.04, "Si5": 2.45, "H6": -0.65, "H7": -0.62, "H8": -0.65}, "work_function_eV": {"the_layer_alone": 5.28, "with_it": 4.75}, "wavenumbers_cm-1": "513i 36 51 120 138 168 318 477 549 627 691 776 818 858 908 1230 1333 1390 1398 2144 2177 2936 3011 3031", "to_the_nearest_spectators_Å": ["H4–F(l) 3.02", "Si5–F(l) 3.33"], "structure_Å": "C1 0.00 0.00 3.16; H2 -0.50 -0.78 2.57; H3 0.01 -0.30 4.22; H4 -0.58 0.93 3.07; Si5 1.76 0.28 2.59; H6 2.30 1.07 1.16; H7 2.41 1.35 3.40; H8 2.63 -0.93 2.57; Si(s) 1.22 0.51 -0.03; F(l) -3.22 2.30 2.59; F(l) 1.18 3.56 2.59"}}, "notes": ["In RPBE the reactant lies above the free molecule at this structure, so barriers and rates from that state mean little there."], "doubts": ["The barrier to getting through the layer from the gas has no estimate here, and may be what limits this step."], "run_times": ["a search for a fragment's layers with the learned potential PET-MAD (144 atoms): 6,274 s on 16 vCPUs (AMD EPYC).", "anneals by molecular dynamics, and relaxations with a learned potential, and not DFT (116 atoms): 152 s on one shared H100.", "relaxations with a learned potential, and not DFT (116 atoms): 1 s on one shared H100.", "rev-vdW-DF2 relaxation of a slab in our DFT code, 2 runs (116 atoms): 50 to 92 s each on 16 vCPUs (AMD EPYC).", "rev-vdW-DF2 single point on a slab in our DFT code, with a search for lower electronic states, 4 runs (116 to 124 atoms): 32 to 889 s each on 16 vCPUs (AMD EPYC, Intel Xeon).", "a search for a fragment's poses with the learned potential PET-MAD (116 atoms): 363 s on 16 vCPUs (AMD EPYC).", "a search for a step's saddles with the learned potential PET-MAD, 2 runs (116 to 124 atoms): 3,614 to 3,628 s each on 16 vCPUs (AMD EPYC, Intel Xeon).", "a search for a fragment's poses among spectators with the learned potential PET-MAD (124 atoms): 405 s on 16 vCPUs (AMD EPYC).", "rev-vdW-DF2 search for a saddle and its ends in our DFT code, with the learned potential PET-MAD choosing the steps (124 atoms): 1,110 s on 16 vCPUs (Intel Xeon).", "r²SCAN+rVV10 single point on a slab in our DFT code, with a search for lower electronic states, 2 runs (116 to 124 atoms): 388 to 501 s each on 16 vCPUs (AMD EPYC, Intel Xeon).", "optB88-vdW single point on a slab in our DFT code, with a search for lower electronic states, 2 runs (116 to 124 atoms): 61 to 186 s each on 16 vCPUs (AMD EPYC, Intel Xeon).", "RPBE single point on a slab in our DFT code, with a search for lower electronic states, 2 runs (116 to 124 atoms): 62 to 74 s each on 16 vCPUs (AMD EPYC).", "rev-vdW-DF2 force constants of an adsorbate by finite differences in our DFT code, 2 runs (124 atoms): 1,322 to 1,481 s each on 16 vCPUs (Intel Xeon)."]}